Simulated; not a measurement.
{"formula": "Li2SnGeBr6", "space_group": "R3", "property": "refractive index and optical absorption", "method": {"name": "r²SCAN+rVV10 by independent particles, moved to HSE06's gap, without excitons, local fields, phonons or spin–orbit coupling", "program": "dft", "known_error": "In our tests on 54 crystals with direct gaps over 1.2 eV, it missed the refractive index measured below the gap by 3% on average, while Abbe numbers were about a quarter too high, and absorption near the edge was often only half the measured."}, "notes": ["The onsets share the error of HSE06's gap. In our tests on 31 oxides and halides of Zn, Cd, Ga, In, Ge, Sn or Sb, HSE06's gap was nearly always narrower than the measured one, by 0.55 eV on average.", "If this is a halide perovskite, its gap with the coupling is far too narrow: in our tests by 0.5 eV with germanium, and in static cubic cells by 1.1 to 2.1 with tin and 1.5 with lead.", "Coordinates of k are in the reciprocal axes of the conventional cell.", "The remaining notes are on the crystal's structure and ground state.", "The gap of a halide in r²SCAN+rVV10 is typically 25 to 35% too narrow, by our tests."], "caution": "Some of these results are doubtful; see the notes after them.", "values": {"refractive_index_at_long_wavelengths": 2.1, "electronic_permittivity": 4.43, "refractive_index_at_589_nm": 2.21, "refractive_index_at_589_nm_by_polarisation": {"across c": 2.22, "along c": 2.18}, "birefringence_at_long_wavelengths": 0.025, "birefringence_at_589_nm": 0.034, "abbe_number": 14, "onset_of_direct_absorption_at_1_per_μm_eV": 3.75, "onset_above_band_gap_eV": 0.11, "onset_of_direct_absorption_at_10_per_μm_eV": 3.95, "direct_absorption_at_589_nm_per_μm": 0, "efficiency_of_an_ideal_solar_cell_0.5_μm_thick_by_direct_absorption_percent": 0.4}, "structure": {"cell": {"a": 7.148, "c": 19.226}, "sites": [["Li", "3a", 0, 0, 0], ["Li", "3a", 0, 0, 0.4879], ["Sn", "3a", 0, 0, 0.1811], ["Ge", "3a", 0, 0, 0.669], ["Br", "9b", 0.0108, 0.3885, 0.7563], ["Br", "9b", 0.0116, 0.599, 0.2569]], "relaxed_in": "r²SCAN+rVV10", "starting_structure": "a calculated one from the Alexandria database"}, "ground_state": {"method": "r²SCAN+rVV10", "program": "dft", "energy_above_hull_meV_per_atom": 24, "magnetic_order": "none"}, "notes_on_the_results": {"notes": ["Every transition is moved up by 0.50 eV, which makes the least direct gap 3.75 eV, as in HSE06. The band gap in HSE06 is 3.64 eV, and without phonons nothing is absorbed between the two.", "The transition across r²SCAN+rVV10's least direct gap, at a point near k = (0, 0, 0.04), is allowed: its Kane energy 2|p|²/m is 2.15 eV, as a mean over polarisations (3.2 across c and 0.00 along c). That is summed over the 2 transitions within about 0.03 eV of the lowest.", "Some polarisation reaches 1 per μm at 3.75 eV, and at 3.87 eV all of them do, a spread of 0.12 eV. By axis, it is first reached at 3.75 eV across c and 3.87 eV along c.", "Up to 11 eV, the mean ε₂, smoothed by 0.1 eV, has peaks of 4.8 at 4.4 eV, 6.7 at 5.8 eV and 4.4 at 10.2 eV.", "Spin–orbit coupling, which is left out, narrows the least direct gap by 0.16 eV, and may move the onsets by as much."]}, "run_times": {"this_property": ["HSE06 single point with band energies (10 atoms, 25 k-points, bands at 4 k-points): 20 s on 16 vCPUs (Intel Xeon).", "r²SCAN+rVV10 single point with independent-particle optics (10 atoms, 4×4×4 k-mesh, 89 bands, k·p interpolation between the k-points): 46 s on 4 vCPUs (Intel Xeon).", "r²SCAN+rVV10 single point with independent-particle optics (10 atoms, 4×4×4 k-mesh, 1 k-point for the optics, 22 empty bands): 64 s on 4 vCPUs (Intel Xeon).", "Together these used 13 vCPU-minutes."]}}